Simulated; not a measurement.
{"formula": "RbAg2ZnF5", "space_group": "Immm", "property": "effective masses", "method": {"name": "r²SCAN without spin–orbit coupling or phonons, as the bare bands' conductivity masses, averaged over each edge's carriers at 300 K", "program": "The DFT code and BoltzTraP2 26.3.1"}, "notes": ["A carrier's mass is the harmonic mean over directions.", "The distance to the next band is the least at one k-point, among the states within 0.1 eV of the edge.", "Coordinates of k are in the reciprocal axes of the conventional cell.", "The remaining notes are on the crystal's structure and ground state.", "r²SCAN puts Cu's and Ag's filled d levels too high, so such a compound's gap is typically 1 to 2 eV too narrow, and can close."], "caution": "Some of these results are doubtful; see the notes after them.", "structure": {"cell": {"a": 4.001, "b": 5.955, "c": 11.45}, "sites": [["Rb", "2a", 0, 0, 0], ["Ag", "4j", 0.5, 0, 0.2822], ["Zn", "2c", 0.5, 0.5, 0], ["F", "2d", 0.5, 0, 0.5], ["F", "8l", 0, 0.2348, 0.3719]], "relaxed_in": "r²SCAN", "starting_structure": "a calculated one from the Alexandria database"}, "values": {"electron_mass_mₑ": 0.49, "electron_masses_by_direction_mₑ": {"along c": 0.44, "along b": 0.51, "along a": 0.52}, "electron_density_of_states_mass_mₑ": 0.48, "effective_density_of_conduction_states_at_300_K_per_cm3": 8.4e+18, "conduction_bottom_at": "Γ", "distance_to_the_next_conduction_band_eV": 4.19, "hole_mass_mₑ": 4.2, "hole_masses_by_direction_mₑ": {"along b": 1.8, "along a": 11, "along c": 15}, "hole_density_of_states_mass_mₑ": 8.6, "effective_density_of_valence_states_at_300_K_per_cm3": 6.4e+20, "valence_top_at": "zone-boundary point k = (0.5, 0, 0.5)", "distance_to_the_next_valence_band_eV": 0.16}, "ground_state": {"method": "r²SCAN", "program": "dft", "energy_above_hull_meV_per_atom": 39, "magnetic_order": "none"}, "notes_on_the_results": {"notes": ["The gap of these bands, 1.97 eV, is well under HSE06's with spin–orbit coupling, 3.40, so their edges may be other states than the real ones, or have other shapes."], "on_the_method": {"known_error": "We have no test on bands as narrow as its holes', whose masses depend strongly on the functional, and whose real carriers often hop as small polarons."}}, "run_times": {"this_property": ["r²SCAN single point with band energies, 3 runs (9 atoms, 64 k-points): from 9 s (bands at 77 k-points) to 23 s (bands at 167 k-points) on 4 vCPUs (Intel Xeon), summing to 41 s.", "r²SCAN single point with band energies, 3 runs (9 atoms, 64 k-points): from 4 s to 5 s (both of those: bands at 320 k-points) on 16 vCPUs (AMD EPYC), summing to 14 s.", "BoltzTraP2, band interpolation and Boltzmann transport (9 atoms, 4 bands, 490 irreducible k-points): 25 s on 4 vCPUs (Intel Xeon).", "Together these used 8.1 vCPU-minutes."]}}